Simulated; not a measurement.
{"formula": "MgNiFe4O8", "space_group": "C2/m", "property": "band gap", "method": {"name": "HSE06, without phonons or spin–orbit coupling", "program": "dft", "known_error": "In our tests on 44 magnetic insulators of 3d metals, HSE06 missed the measured gap, mostly an edge of absorption, by 0.7 eV on average, and was usually too wide."}, "notes": ["The least direct gap is taken within one spin.", "Excitations within a partly filled d shell can absorb light far below this gap.", "The remaining notes are on the crystal's structure and ground state.", "r²SCAN+U can choose the wrong magnetic order, or give one to a crystal that really has none."], "values": {"band_gap_eV": 2.5, "gap_type": "between opposite spins", "valence_top_at": "Γ", "conduction_bottom_at": "Γ", "least_direct_gap_eV": 3.19, "least_direct_gap_at": "Γ", "sizes_of_the_largest_moments_within_atomic_spheres_μB": {"Fe": 4, "Ni": 1.67}}, "measured": ["Measured on MgFe4NiO8 (alloy, Fd-3m): band gap 1.92 eV (nanostructure, UV-visible spectroscopy).", "Measured on MgFe4NiO8 (alloy, Fd-3m): band gap 1.85 eV (nanostructure, diffuse reflectance)."], "structure": {"cell": {"a": 10.187, "b": 5.934, "c": 5.905, "beta": 124.88}, "sites": [["Mg", "2a", 0, 0, 0], ["Ni", "2c", 0, 0, 0.5], ["Fe", "4f", 0.25, 0.25, 0.5], ["Fe", "4i", 0.3799, 0, 0.1308], ["O", "4i", 0.2472, 0, 0.2627], ["O", "4i", 0.2486, 0, 0.7366], ["O", "8j", 0.0107, 0.2413, 0.2612]], "relaxed_in": "r²SCAN+U (U = 2.4 eV on Ni and 2.5 eV on Fe)", "starting_structure": "a calculated one from the Materials Project"}, "ground_state": {"method": "r²SCAN+U", "program": "dft", "energy_above_hull_meV_per_atom": 1, "band_gap_eV": 1.63, "magnetic_order": "ferrimagnetic"}, "notes_on_the_results": {"notes": ["The valence top is in the majority spin, and the conduction bottom in the other."]}, "run_times": {"this_property": ["HSE06 single point with band energies (14 atoms, 48 k-points, bands at 3 k-points, spin-polarised): 38 s on 16 vCPUs (AMD EPYC)."]}}